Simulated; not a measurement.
{"material": "P4₂/mnm TaO₂(100) on P-3m1 SiTe₂(0001)", "family": "joints between two conductors", "design": {"substrate": "SiTe2", "film": "TaO2", "fit": 1}, "method": "One abrupt interface between two stoichiometric slabs in vacuum, at 0 K, with the film strained to the substrate. Each crystal was relaxed beforehand in r²SCAN+rVV10 in VASP. The learned potential PET-MAD ranked its faces and endings, and with D3 chose the arrangement, and but for a ferromagnet set the film's thinning and inner displacements and each slab's far face, which DFT holds as they are. r²SCAN+rVV10 in our DFT code (PAW, 480 eV, dipole correction) relaxed up to 6 Å on each side of the interface, and the same atoms of each slab alone, for up to three pairs of endings. The values are those of the pair with the highest work of separation less what its two cuts cost in the potential.", "check_against_measurements": {"summary": "The works were compared with published values for 30 pairs. The 6 pairs of solid elements, whose values rest on estimated surface energies, were 0.27 J/m² off (root mean square), but the 24 of a metal on a carbide, nitride or boride, mostly measured as liquid drops and then raised by 28% (the median by which the solid metals' calculated surface energies exceed their liquids' measured surface tensions), were 1.3 J/m² too high on average, and their differences hardly beat predicting none (1.15 against 1.26 J/m²). The work functions of 41 faces, nearly all of elements, were 0.31 eV off, and 0.11 eV too low on average. Works between other compounds, and the distance, are unchecked. About a fifth of the library was added after this comparison: most of its magnets, ordered alloys and semimetals, every crystal of over 24 atoms, and those with Pr, Nd or a noble gas.", "properties": {"work of separation": {"bar": "missed, with an error in a change of 1.18 J/m², against a bar of 0.45 and 1.44 for predicting no change", "least_change_taken_as_resolved": "1.45 J/m²"}, "contact potential": {"bar": "missed, with an error in a change of 0.41 eV, against a bar of 0.30 and 0.82 for predicting no change", "least_change_taken_as_resolved": "0.45 eV"}}}, "warnings": ["Nothing tests whether the two crystals would react, or whether this interface could be grown. Other faces, endings or oxygen contents can give very different values."], "caution": "Some of these results are doubtful; see the notes after them.", "substrate": {"formula": "SiTe2", "space_group": "P-3m1", "lattice_lengths_A": [3.786, 3.786, 6.783], "face": "(0001)", "cells_in_the_ending": 1, "outer_planes_before_relaxing": "Te, Si at 1.6 Å", "bare_work_function_eV": 5.06}, "film": {"formula": "TaO2", "space_group": "P4_2/mnm", "lattice_lengths_A": [4.948, 4.948, 2.853], "face": "(100)", "cells_in_the_ending": 1, "outer_planes_before_relaxing": "O, Ta at 1.1 Å, O at 2.1 Å, O at 2.5 Å", "bare_work_function_eV": 4.54}, "fit": "7 cells of TaO₂(100) on 8 of SiTe₂(0001), with [012] along [11-20], in 99.3 Å² and 153 atoms; the film is strained by +0.3% and +0.2% in the plane and −0.2% along its normal", "values": {"work_of_separation_J_per_m2": 0.58, "shortest_distance_across_A": 2.6, "contact_potential_eV": -0.52}, "standard_errors": {}, "definitions": {"work_of_separation_J_per_m2": "The energy to part the interface into two relaxed slabs, with the film still strained.", "shortest_distance_across_A": "The shortest distance between an atom of the substrate and one of the film.", "contact_potential_eV": "The film's work function less the substrate's, on the bare faces that join."}, "search": ["the learned potential PET-MAD, with D3's dispersion, relaxed 32 placings, and has a work of separation of 0.46 J/m² for this one", "SiTe₂ ends, before relaxing and in one cell of its face, in Te, Si at 1.6 Å", "TaO₂ ends, before relaxing and in one cell of its face, in O, Ta at 1.1 Å, O at 2.1 Å, O at 2.5 Å"], "other_endings": [], "bonding": "shortest distance across 2.60 Å (Ta–Te, the film's atom first); contacts within 1.17 times their covalent radii and 0.7 Å of both atoms' shortest: Ta–Te 6.0 per nm² at 2.60–3.06 Å", "structure": {"cell_A": [[7.572, 0.0, 0.0], [0.0, 13.115, 0.0], [0.0, 0.0, 38.4]], "symbols": "Te Si Te Te Si Te Te Si Te Te Si Te Te Si Te Te Si Te Te Si Te Te Si Te Te Si Te Te Si Te Te Si Te Te Si Te Te Si Te Te Si Te Te Si Te Te Si Te O Ta O O Ta O O Ta O O Ta O O Ta O O Ta O O Ta O O Ta O O Ta O O Ta O O Ta O O Ta O O Ta O O Ta O O Ta O O Ta O O Ta O O Ta O O Ta O O Ta O O Ta O O Ta O O Ta O O Ta O O Ta O O Ta O O Ta O O Ta O O Ta O O Ta O O Ta O O Ta O O Ta O O Ta O O Ta O", "substrate_atoms": 48, "positions_from_the_learned_potential_A": [[1.91, 1.08, 6.89], [0.02, 13.11, 8.5], [0.02, 2.18, 10.13], [2.03, 0.99, 13.07], [0.26, 12.91, 14.42], [7.33, 2.78, 18.42], [5.7, 1.08, 6.89], [3.81, 13.11, 8.5], [3.8, 2.18, 10.13], [5.67, 1.06, 14.21], [3.65, 13.07, 15.81], [2.95, 2.28, 16.69], [3.81, 4.36, 6.89], [1.91, 3.28, 8.5], [1.91, 5.46, 10.13], [4.04, 4.45, 13.55], [2.18, 3.1, 14.44], [2.75, 5.32, 17.78], [1.91, 7.64, 6.89], [0.02, 6.55, 8.5], [0.02, 8.74, 10.13], [2.04, 7.58, 14.37], [0.22, 6.31, 15.77], [0.18, 8.61, 18.05], [0.02, 4.36, 6.89], [5.7, 3.28, 8.5], [5.7, 5.46, 10.13], [0.09, 4.4, 13.88], [5.58, 3.43, 15.47], [5.73, 6.66, 18.37], [5.7, 7.64, 6.89], [3.81, 6.55, 8.5], [3.8, 8.74, 10.13], [5.67, 7.61, 14.61], [3.88, 7.28, 16.52], [3.49, 9.59, 17.39], [3.81, 10.92, 6.89], [1.91, 9.83, 8.5], [1.91, 12.02, 10.13], [3.93, 11.03, 13.95], [1.94, 10.04, 15.23], [1.15, 12.17, 16.65], [0.02, 10.92, 6.89], [5.7, 9.83, 8.5], [5.7, 12.02, 10.13], [0.07, 10.66, 13.33], [5.8, 10.06, 15.66], [4.99, 12.64, 18.04], [0.52, 10.59, 31.51], [1.33, 11.84, 30.27], [2.66, 8.12, 29.56], [2.21, 10.82, 28.93], [1.88, 9.01, 27.89], [3.72, 9.07, 26.92], [0.99, 10.04, 26.48], [1.36, 11.8, 25.43], [2.78, 7.98, 24.48], [2.28, 10.81, 23.96], [2.03, 9.05, 22.98], [3.88, 8.9, 22.16], [1.15, 10.06, 21.4], [1.35, 11.95, 20.9], [3.09, 7.86, 19.93], [2.69, 12.46, 31.51], [3.49, 0.6, 30.27], [4.83, 9.99, 29.56], [4.37, 12.69, 28.93], [4.05, 10.88, 27.89], [5.89, 10.95, 26.92], [3.15, 11.91, 26.48], [3.52, 0.56, 25.43], [4.97, 9.85, 24.44], [4.34, 12.65, 23.95], [4.13, 10.83, 22.92], [5.99, 10.98, 21.91], [3.29, 11.86, 21.34], [3.68, 0.55, 20.24], [5.11, 9.51, 19.91], [5.93, 8.71, 31.51], [6.74, 9.97, 30.27], [0.5, 6.24, 29.56], [0.05, 8.94, 28.93], [7.29, 7.13, 27.89], [1.56, 7.2, 26.92], [6.4, 8.17, 26.48], [6.76, 9.93, 25.43], [0.62, 6.18, 24.6], [0.18, 8.89, 23.94], [7.25, 7.05, 22.98], [1.52, 7.3, 22.09], [6.71, 8.29, 21.49], [6.83, 9.9, 20.34], [0.49, 6.04, 20.03], [1.61, 4.96, 31.51], [2.41, 6.22, 30.27], [3.75, 2.49, 29.56], [3.29, 5.2, 28.93], [2.96, 3.39, 27.89], [4.8, 3.45, 26.92], [2.07, 4.42, 26.48], [2.44, 6.18, 25.43], [3.82, 2.33, 24.52], [3.41, 5.1, 23.95], [2.91, 3.32, 22.93], [4.8, 3.22, 22.34], [2.11, 4.34, 21.36], [2.31, 6.3, 20.45], [4.01, 2.32, 19.74], [3.77, 6.84, 31.51], [4.58, 8.09, 30.27], [5.91, 4.37, 29.56], [5.45, 7.07, 28.93], [5.13, 5.26, 27.89], [6.97, 5.33, 26.92], [4.24, 6.29, 26.48], [4.6, 8.05, 25.43], [6.02, 4.22, 24.49], [5.5, 6.94, 24.04], [5.26, 5.23, 22.83], [7.34, 5.15, 22.49], [3.93, 6.12, 21.58], [4.87, 7.75, 20.87], [5.8, 4.6, 20.78], [7.01, 3.09, 31.51], [0.25, 4.35, 30.27], [1.58, 0.62, 29.56], [1.13, 3.32, 28.93], [0.8, 1.51, 27.89], [2.64, 1.58, 26.92], [7.48, 2.55, 26.48], [0.27, 4.31, 25.43], [1.67, 0.47, 24.5], [1.23, 3.31, 24.08], [0.96, 1.6, 23.04], [2.64, 1.49, 21.92], [7.41, 2.49, 21.73], [0.2, 4.25, 20.66], [1.92, 0.12, 19.63], [4.85, 1.22, 31.51], [5.66, 2.47, 30.27], [6.99, 11.86, 29.56], [6.54, 1.45, 28.93], [6.21, 12.75, 27.89], [0.48, 12.82, 26.92], [5.32, 0.67, 26.48], [5.68, 2.43, 25.43], [7.09, 11.71, 24.42], [6.58, 1.3, 24.01], [6.08, 12.68, 22.99], [0.4, 12.91, 22.18], [5.36, 0.67, 21.38], [5.69, 2.6, 20.67], [7.52, 11.56, 19.69]], "relaxed_positions_A": [[1.91, 1.08, 6.89], [0.02, 13.11, 8.5], [0.02, 2.18, 10.13], [2.08, 0.91, 13.22], [0.15, 12.83, 14.42], [7.63, 2.31, 19.08], [5.7, 1.08, 6.89], [3.81, 13.11, 8.5], [3.8, 2.18, 10.13], [5.66, 1.08, 13.96], [3.53, 13.05, 15.47], [2.86, 2.16, 16.81], [3.81, 4.36, 6.89], [1.91, 3.28, 8.5], [1.91, 5.46, 10.13], [4.05, 4.4, 13.72], [2.15, 3.06, 14.61], [3.07, 5.36, 18.04], [1.91, 7.64, 6.89], [0.02, 6.55, 8.5], [0.02, 8.74, 10.13], [2.05, 7.49, 14.57], [0.27, 6.22, 16.03], [0.18, 8.93, 18.31], [0.02, 4.36, 6.89], [5.7, 3.28, 8.5], [5.7, 5.46, 10.13], [0.07, 4.39, 14.04], [5.57, 3.23, 15.58], [5.78, 6.89, 18.6], [5.7, 7.64, 6.89], [3.81, 6.55, 8.5], [3.8, 8.74, 10.13], [5.77, 7.44, 14.8], [3.94, 7.31, 16.68], [3.6, 9.67, 17.37], [3.81, 10.92, 6.89], [1.91, 9.83, 8.5], [1.91, 12.02, 10.13], [3.97, 10.74, 13.69], [2.03, 10.03, 15.2], [1.11, 12.07, 16.64], [0.02, 10.92, 6.89], [5.7, 9.83, 8.5], [5.7, 12.02, 10.13], [0.06, 10.59, 13.28], [5.79, 10.05, 15.52], [5.15, 12.63, 17.93], [0.4, 10.81, 31.81], [1.2, 12.07, 30.57], [2.54, 8.34, 29.86], [2.08, 11.04, 29.23], [1.76, 9.23, 28.19], [3.6, 9.3, 27.22], [0.86, 10.27, 26.78], [1.23, 12.03, 25.73], [2.66, 8.21, 24.76], [2.13, 11.04, 24.26], [1.88, 9.29, 23.25], [3.75, 9.08, 22.41], [1.05, 10.46, 21.74], [1.24, 12.35, 21.22], [3.06, 8.07, 20.08], [2.56, 12.68, 31.81], [3.37, 0.82, 30.57], [4.7, 10.21, 29.86], [4.25, 12.91, 29.23], [3.92, 11.11, 28.19], [5.76, 11.17, 27.22], [3.03, 12.14, 26.78], [3.39, 0.79, 25.73], [4.84, 10.08, 24.78], [4.2, 12.83, 24.25], [3.96, 10.99, 23.23], [5.84, 11.1, 22.21], [3.21, 12.06, 21.64], [3.95, 0.2, 20.13], [5.04, 9.76, 20.12], [5.81, 8.94, 31.81], [6.61, 10.19, 30.57], [0.37, 6.47, 29.86], [-0.08, 9.17, 29.23], [7.16, 7.36, 28.19], [1.43, 7.42, 27.22], [6.27, 8.39, 26.78], [6.64, 10.15, 25.73], [0.5, 6.35, 24.76], [0.06, 9.15, 24.25], [7.13, 7.3, 23.23], [1.46, 7.51, 22.25], [6.67, 8.54, 21.69], [6.79, 10.17, 20.54], [0.61, 5.99, 19.96], [1.48, 5.19, 31.81], [2.29, 6.44, 30.57], [3.62, 2.72, 29.86], [3.16, 5.42, 29.23], [2.84, 3.61, 28.19], [4.68, 3.68, 27.22], [1.95, 4.64, 26.78], [2.31, 6.41, 25.73], [3.71, 2.58, 24.76], [3.24, 5.4, 24.25], [2.92, 3.6, 23.23], [4.69, 3.64, 22.45], [1.99, 4.59, 21.68], [2.28, 6.56, 20.73], [3.98, 2.09, 19.9], [3.64, 7.06, 31.81], [4.45, 8.32, 30.57], [5.78, 4.59, 29.86], [5.33, 7.29, 29.23], [5.0, 5.49, 28.19], [6.84, 5.55, 27.22], [4.11, 6.52, 26.78], [4.47, 8.28, 25.73], [5.86, 4.54, 24.78], [5.43, 7.35, 24.37], [5.16, 5.62, 23.26], [6.99, 5.47, 22.35], [3.99, 6.27, 21.69], [4.81, 8.04, 21.14], [5.83, 4.45, 20.37], [6.89, 3.32, 31.81], [0.12, 4.57, 30.57], [1.46, 0.85, 29.86], [1.0, 3.55, 29.23], [0.67, 1.74, 28.19], [2.51, 1.8, 27.22], [7.35, 2.77, 26.78], [0.15, 4.53, 25.73], [1.48, 0.78, 24.88], [1.26, 3.7, 24.3], [0.45, 2.0, 23.67], [2.18, 2.01, 22.55], [7.14, 2.86, 22.18], [0.2, 4.39, 20.85], [2.11, 0.06, 19.74], [4.72, 1.44, 31.81], [5.53, 2.7, 30.57], [6.86, 12.09, 29.86], [6.41, 1.67, 29.23], [6.08, 12.98, 28.19], [0.35, 13.04, 27.22], [5.19, 0.9, 26.78], [5.56, 2.66, 25.73], [7.0, 11.9, 24.69], [6.22, 1.38, 24.29], [5.92, 12.78, 23.26], [0.26, 13.29, 22.54], [5.28, 0.71, 21.6], [5.48, 2.7, 20.88], [7.4, 11.92, 20.07]], "largest_force_eV_per_A": 0.042}, "notes_on_the_results": {"known_limit": "The crystals have begun to react or mix, which the values include, where atoms have lost at least half of their shortest bonds to their own crystal and are bonded to the other: 4 Te of SiTe₂ (from Si to Ta). A slab of a rutile whose metal atoms tend to pair can relax into the paired form, as MoO₂'s did throughout in one case, and the output doesn't test for that.", "warnings": ["The interface has rearranged, moving an atom of Te in SiTe₂ by 2.4 Å. The work includes that, and another search could end elsewhere."]}, "run_times": ["structure search with the learned potential PET-MAD and D3 (153 atoms): 490 s on 16 vCPUs (AMD EPYC).", "r²SCAN+rVV10 relaxation of a slab in our DFT code, 4 runs (48 to 153 atoms): 184 to 3,677 s each on 16 vCPUs (Intel Xeon).", "r²SCAN+rVV10 single point of a slab in our DFT code, 3 runs (48 to 153 atoms): 28 to 346 s each on 16 vCPUs (AMD EPYC, Intel Xeon)."]}